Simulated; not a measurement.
{"formula": "Ni5GaTe2", "space_group": "I4/mmm", "property": "electric field gradients and quadrupole couplings", "method": {"name": "r²SCAN+rVV10", "program": "our DFT code", "known_error": "In our tests on 74 crystals, none a known magnet or with a U, 83 quadrupole couplings lay typically 10% from the measured ones, but small ones can be far off, and in four salts with nearly degenerate d orbitals Fe's Mössbauer splittings were mostly 1.6 to 3 times too large."}, "notes": ["The gradients are for atoms at rest. Vzz is the tensor's principal value of largest size. A coupling is the size of eQVzz/h, for the isotope's tabulated quadrupole moment Q (Stone, IAEA, INDC(NDS)-0833, 2021). A site's number counts its element's sites in the structure's order.", "Spin–orbit coupling is left out, which can move the gradients at and beside Te. In our tests it moved some heavy elements' by next to nothing, and Bi's in Bi₂Se₃ by over half.", "The gradients are those of the magnetic state, whose order, uneven filling of the orbitals or slight distortion can give a site a gradient or an asymmetry that the structure's symmetry forbids. Where it makes a site's atoms differ, the largest is given. An NQR line leaves out the hyperfine field of that order, which would split it."], "caution": "Some of these results are doubtful; see the notes after them.", "structure": {"cell": {"a": 3.644, "c": 19.439}, "sites": [["Ni", "2a", 0, 0, 0], ["Ni", "8g", 0, 0.5, 0.086], ["Ga", "2b", 0, 0, 0.5], ["Te", "4e", 0, 0, 0.1725]], "relaxed_in": "r²SCAN+rVV10", "starting_structure": "a guess, made by putting other elements into another crystal's structure, and relaxing or resizing it with learned potentials"}, "values": {"sites": {"Ni1": {"Vzz_1e21_V_per_m2": -2.47, "asymmetry": 0.0, "isotope": "61Ni", "quadrupole_coupling_size_MHz": 9.66, "highest_NQR_line_MHz": 4.83}, "Ni2": {"Vzz_1e21_V_per_m2": 1.6, "asymmetry": 0.8, "isotope": "61Ni", "quadrupole_coupling_size_MHz": 6.27, "highest_NQR_line_MHz": 3.46}, "Ga": {"Vzz_1e21_V_per_m2": -1.01, "asymmetry": 0.0, "Vzz_axis": "along c", "isotope": "69Ga", "quadrupole_coupling_size_MHz": 4.18, "highest_NQR_line_MHz": 2.09}, "Te": {"Vzz_1e21_V_per_m2": -12.6, "asymmetry": 0.0}}}, "ground_state": {"method": "r²SCAN+rVV10", "program": "our DFT code", "energy_above_hull_meV_per_atom": 0, "magnetic_order": "antiferromagnetic", "kind_of_order_is_decided_in_this_method": false}, "notes_on_the_results": {"notes": ["By Löwdin's projections, Ga's p orbital along the axis of Vzz holds 0.94 electrons, and the two across it 0.89 each on average. These counts move charge from anions to cations, so they compare only between sites with like neighbours, and to about 0.03 electron. In our tests an imbalance of under 0.2 electron followed the gradient poorly.", "The gradient at Ni1 and Ni2 is less sure than the known error says. In our repeats of gradients over 0.3 × 10²¹ V/m² that passed our other checks, our DFT code's and VASP's sizes differed by over a quarter at 17 of 48 sites of Ni and 12 of 44 of Ir, against 4% of all others.", "At Ni1, Ni2 and Te, a coarser mesh of k-points may change the gradient by up to a quarter, or by 0.04 × 10²¹ V/m² where it is small.", "Where the asymmetry is near 1, Vzz's sign and axis say little.", "The remaining notes are on the crystal's structure and ground state.", "The magnetic order is undecided, since the lowest states are too close to rank with confidence. Only some starts reach its moments, and DFT often gives such a metal moments that the real one lacks, so this one's may not be real."]}, "run_times": {"this_property": ["Our DFT code, r²SCAN+rVV10 single point with electric field gradients, 2 runs (8 atoms, spin-polarised): 83 s (1,600 k-points) and 2.4 min (3,125 k-points) on 16 vCPUs (AMD EPYC).", "Our DFT code, r²SCAN+rVV10 single point (8 atoms, 675 k-points, spin-polarised): 46 s on 16 vCPUs (AMD EPYC).", "Together these used 72 vCPU-minutes."]}}